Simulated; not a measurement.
{"title": "Selective deposition: the packing of a layer of FC₆H₄NH₂ [4-fluoroaniline] on amorphous Al₂O₃ with 7.2 OH per nm²", "series": [{"series": "Selective deposition: a layer of FC₆H₄NH₂ [4-fluoroaniline] on each surface", "what_changes": "the surface"}, {"series": "Selective deposition: a layer of each inhibitor on amorphous Al₂O₃ with 7.2 OH per nm²", "what_changes": "the inhibitor"}], "layer": "a layer of C₆H₅NF from FC₆H₄NH₂, held by N–Al bonds, in place of some of the face's OH", "equation": "FC₆H₄NH₂ + OH* → C₆H₅NF* + H₂O", "notation": "A star marks what is bound to the surface.", "method": {"slab": "The slab was cut from a glass that the learned potential PET-MAD-S 1.6 quenched from the melt, and that r²SCAN+rVV10 relaxed to zero stress. Its lower part is held, and carries three split water molecules. That potential placed the water, and annealed the slab, and r²SCAN+rVV10 then chose among several forms. For this record DFT relaxed all but the 52 held atoms of the slab's 111 (Al₃₆H₁₄O₆₁), in a periodic cell of 10.36 by 10.70 Å at 90° (1.11 nm²) that is 32.5 Å high.", "dft": "Plane-wave PAW DFT in our DFT code, with a cutoff of 570 eV (around which the plane waves fade out), the Γ point alone, Gaussian smearing of 0.01 eV and a dipole correction. Each gas is one molecule in a box, at the same cutoff. Structures were converged on r²SCAN+rVV10's own forces, nearly always to 0.04 eV/Å, and to 0.1 unless a doubt says otherwise, by our optimiser, in which a learned potential only chooses the next point. Each energy is then a single point with a search for lower electronic states, magnetic ones included. The values in HSE06-D3(BJ), optB88-vdW, rev-vdW-DF2 and ωB97M-V are such single points on r²SCAN+rVV10's structures, and not those methods' own minima or saddles. VASP 6.6.1 repeated r²SCAN+rVV10's single points, with its own PAW datasets and a cutoff of 600 eV.", "form": "Its form is the product of a first reaction on the clean face: condensation of its N–H with the face's O–H group. Our rule on r²SCAN+rVV10's rates picked it as the likeliest to last, of the forms that were calculated.", "search": "Molecules were added one at a time, from 405 starts in all, which the potential PET-MAD (PET-MAD-S 1.6, learned from r²SCAN without spin), with D3(BJ) added, relaxed and ranked. In that search each took the lowest site that was left, and the earlier ones kept theirs, though DFT may have preferred other sites at each coverage. The best were also annealed from 450 K with a second learned potential. At each listed coverage DFT took a few steps from the best few of each search, and relaxed the lowest. A lower packing may exist."}, "known_errors": ["This method's transition states missed our check against measurements: r²SCAN+rVV10 put 18 of 19, mostly of small molecules on silicon and metals, lower against the gas than experiments do, and was off by 0.38 eV on average (76% of their mean size, or 3.7 decades in a rate at 250 °C), and rev-vdW-DF2 by 0.30 eV (59%). A second check judged r²SCAN+rVV10's mean errors by pass marks that we fixed beforehand. Its measurements are mostly of small molecules, and its desorptions mostly of weakly bound ones, near 200 K. The 55 free-energy barriers to desorption from metals were 22% off, mostly too high, which passes, but is no better than guessing one value for all (rev-vdW-DF2 was 30% off, mostly too low, and misses). Without Au and Ag r²SCAN+rVV10's error is 32%, which would miss. The 31 on bare oxides and graphite were 18% off, which passes (rev-vdW-DF2 was 29% off, and misses). The 20 prefactors of desorption were 1.5 decades off, mostly too high, which only just passes, but is no better than guessing one value for all. The 16 free-energy barriers to a first reaction on metals were 26% off, mostly too low, which misses (rev-vdW-DF2 was 26% off, mostly too low, and misses). The 14 free-energy barriers to a layer's decomposition on metals were 51% off, mostly too high, which misses, and is no better than guessing one value for all (rev-vdW-DF2 was 50% off, and misses). The worst was four times too high, in a perfect layer that left its fragments no free site, and 3 more layers gave no value. The 10 chances that a precursor reacts at a collision were 4.2 decades off, too high in 8, which misses, and is no better than guessing one value for all (rev-vdW-DF2 was 4.0 decades off, too high in 8, and misses). About half of those references are our estimates from the dose that saturates a face, whereas the calculation is for its best site. The 12 chances that H₂ or CH₄ reacts at a collision with a metal were 1.6 decades off, too high in 12, which passes (rev-vdW-DF2 was 1.0 decades off, too high in 10, and passes). The 43 full layers' densities were 27% off, which misses. On metals the outcome was right for 42 of 43 molecules that react on heating, and 18 of 27 that leave whole, which misses. Another 5 of its slowest cases hadn't ended. No rate was checked for a precursor of Mo, Ru or Hf, on a native oxide, or for any precursor on a layer.", "Of 30 random early layers that were searched again, twice as hard and from another seed, 28 (nine on conductors) were compared in r²SCAN+rVV10, as the other two had since been given another form. The full layer's count changed in 10 (36%), by one molecule in seven and by two in three, so its density is rough. At the same coverage the mean energy of adding moved by 0.05 eV on average (4% of its mean size), either way. The first molecule's moved by over 0.1 eV in five, and by 0.69 eV (32%) at most.", "This is one patch of 1.1 nm² of one glass, whose sites differ from each other and from other patches'.", "Every molecule takes one form, that of the first on the clean face, and counts only if it lies about as close to the face as that. Later reactions, such as further bonds to the face or cross-links, are left out, as are the barriers to adding each molecule. The cell holds a whole number of molecules, so the density comes in steps of 0.90 per nm². A real layer has disorder and gaps that so small a cell can't show.", "Energies are electronic ones, extrapolated to no smearing, with no zero-point, thermal or entropy terms and no spin–orbit coupling. They hold for this slab and coverage, and the slab's size wasn't varied for this case.", "These are calculated steps on ideal slabs, and no forecast of whether or where a film grows, even where the methods agree. A rule that we built on such steps called 22 of 50 published cases of selective deposition rightly (44%), where always saying “no selectivity” gets 25.", "The Al₂O₃ slab isn't in its lowest form. The values here count from the slab as it was prepared, unless they say otherwise."], "coverages": {"about": "An energy of adding is the equation's, for each molecule that was added since the row before, and is negative where that is favourable. Heights are those of each molecule's top atom above the clean face's four highest heavy atoms. The hidden share and the widest opening (a circle's diameter) are of the molecules' van der Waals spheres, seen from straight above. The spacing is the mean distance to the nearest molecule's foot. Charges are Bader's, for each molecule's largest fragment. All but the energies are r²SCAN+rVV10's.", "in_order": [{"molecules": 0, "per_nm2": 0.0, "protons_on_the_face": {"O–H": 8}, "dipole_e_Å": -0.24, "levels_from_the_vacuum_eV": {"highest_filled": -6.73, "lowest_empty": -2.13}}, {"molecules": 1, "per_nm2": 0.9, "energy_of_adding_eV": {"r²SCAN+rVV10": 0.04, "rev-vdW-DF2": 0.06, "optB88-vdW": -0.1, "HSE06-D3(BJ)": -0.12, "ωB97M-V": -0.03, "r²SCAN+rVV10 in VASP": 0.02}, "bonds_to_the_face": {"N–Al": {"for_each_molecule": 1.0, "mean_Å": 1.83}}, "heights_Å": [1.6], "spacing_Å": 10.4, "hidden_share": 0.36, "widest_opening_Å": 7.2, "charge_e": -0.84, "protons_on_the_face": {"O–H": 7}, "dipole_e_Å": -0.32, "levels_from_the_vacuum_eV": {"highest_filled": -4.81, "lowest_empty": -2.25}}, {"molecules": 2, "per_nm2": 1.8, "bonds_to_the_face": {"N–Al": {"for_each_molecule": 1.0, "mean_Å": 2.02}}, "formulas_after_protons_moved": {"C₆H₅NF": 1, "C₆H₆NF": 1}, "heights_Å": [2.0, 4.1], "spacing_Å": 3.6, "hidden_share": 0.6, "widest_opening_Å": 4.9, "charge_e": -0.42, "protons_on_the_face": {"O–H": 5}, "dipole_e_Å": -0.28, "levels_from_the_vacuum_eV": {"highest_filled": -4.92, "lowest_empty": -2.19}}, {"molecules": 3, "per_nm2": 2.7, "bonds_to_the_face": {"N–Al": {"for_each_molecule": 1.0, "mean_Å": 1.95}}, "hydrogen_bonds": {"the face's O–H to its N": {"for_each_molecule": 0.3, "mean_Å": 1.95}}, "formulas_after_protons_moved": {"C₆H₅NF": 2, "C₆H₆NF": 1}, "heights_Å": [2.0, 4.4, 4.6], "spacing_Å": 3.8, "hidden_share": 0.78, "widest_opening_Å": 2.8, "charge_e": -0.55, "protons_on_the_face": {"O–H": 4}, "dipole_e_Å": -0.51, "levels_from_the_vacuum_eV": {"highest_filled": -5.24, "lowest_empty": -2.56}}, {"molecules": 4, "per_nm2": 3.6, "is": "the full layer", "bonds_to_the_face": {"N–Al": {"for_each_molecule": 1.2, "mean_Å": 1.95}}, "formulas_after_protons_moved": {"C₆H₅NF": 3, "C₆H₆NF": 1}, "heights_Å": [2.4, 4.4, 4.5, 4.8], "spacing_Å": 3.2, "hidden_share": 0.91, "widest_opening_Å": 1.7, "charge_e": -0.63, "protons_on_the_face": {"O–H": 3}, "dipole_e_Å": -0.64, "levels_from_the_vacuum_eV": {"highest_filled": -5.37, "lowest_empty": -2.77}}, {"molecules": 5, "per_nm2": 4.5, "is": "one more than the full layer", "bonds_to_the_face": {"N–Al": {"for_each_molecule": 1.4, "mean_Å": 2.01}}, "hydrogen_bonds": {"the face's O–H to its N": {"for_each_molecule": 0.2, "mean_Å": 1.86}, "its N–H to the face's O": {"for_each_molecule": 0.2, "mean_Å": 2.27}}, "formulas_after_protons_moved": {"C₆H₅NF": 4, "C₆H₆NF": 1}, "heights_Å": [3.8, 4.1, 4.6, 5.2, 5.3], "spacing_Å": 3.4, "hidden_share": 0.95, "widest_opening_Å": 1.0, "charge_e": -0.66, "protons_on_the_face": {"O–H": 2}, "dipole_e_Å": -0.96, "levels_from_the_vacuum_eV": {"highest_filled": -5.47, "lowest_empty": -3.26}}]}, "full_layer": {"criterion": "By our own criterion the layer is full once further molecules would each gain over 0.5 eV less than the first, on average. That is the least limit that we use.", "molecules": 4, "per_nm2": 3.6, "count_by_each_method_among_the_listed_coverages": {"r²SCAN+rVV10": 4, "rev-vdW-DF2": 4, "optB88-vdW": 4, "HSE06-D3(BJ)": 4, "ωB97M-V": 5}}, "values": [{"quantity": "the energy of adding the first molecule", "eV": {"r²SCAN+rVV10": 0.04, "rev-vdW-DF2": 0.06, "optB88-vdW": -0.1, "HSE06-D3(BJ)": -0.12, "ωB97M-V": -0.03, "r²SCAN+rVV10 in VASP": 0.02}, "agreement": "The slab's 5 methods with dispersion disagree on the sign, and span 0.18 eV, or 450% of r²SCAN+rVV10's value."}, {"quantity": "the mean energy of adding a molecule, up to the full layer", "eV": {"r²SCAN+rVV10": 0.16, "rev-vdW-DF2": 0.17, "optB88-vdW": 0.02, "HSE06-D3(BJ)": -0.01, "ωB97M-V": 0.03, "r²SCAN+rVV10 in VASP": 0.15}, "agreement": "The slab's 5 methods with dispersion lie on both sides of zero, and span 0.18 eV, or 113% of r²SCAN+rVV10's value."}], "structure": {"about": "The full layer as r²SCAN+rVV10 relaxed it, in Å, without the hydrogens on carbon. The vacuum lies along +z.", "cell_in_the_plane": [[10.36, 0.0], [-0.07, 10.7]], "molecules": ["N 10.27 2.59 17.27; C 10.96 1.64 17.99; C 11.16 1.80 19.38; C 11.86 0.87 20.13; C 12.39 -0.24 19.51; F 13.05 -1.16 20.25; C 12.25 -0.43 18.15; C 11.54 0.50 17.39; H 9.97 3.33 17.89", "N 2.16 5.22 16.70; C 3.32 4.73 17.39; C 4.26 5.63 17.88; C 5.41 5.18 18.51; C 5.60 3.81 18.62; F 6.73 3.34 19.22; C 4.68 2.89 18.14; C 3.54 3.37 17.52; H 1.39 4.55 16.80", "N 8.42 9.67 17.14; C 7.59 9.34 18.21; C 8.11 9.23 19.51; C 7.30 8.88 20.58; C 5.95 8.65 20.36; F 5.16 8.31 21.39; C 5.41 8.76 19.09; C 6.23 9.09 18.02; H 9.38 9.78 17.45", "N 8.87 6.79 16.14; C 9.41 6.46 17.43; C 10.43 7.23 17.99; C 10.91 6.99 19.27; C 10.34 5.96 20.00; F 10.78 5.71 21.25; C 9.31 5.18 19.49; C 8.86 5.44 18.21; H 8.49 7.74 16.28"], "atoms_of_the_face_that_they_are_bonded_to": "Al 9.27 2.51 15.71; Al 2.28 5.46 14.58; Al 8.01 10.72 15.72; Al 10.10 7.07 14.57; Al 7.69 5.64 15.12; H 1.83 6.09 17.11"}, "notes_on_the_results": {"doubts": ["At 200 °C, with the inhibitor at 100 Pa and what it gives off at 0.1 Pa, this layer's free energy is about 0.5 eV a cell above that of a layer of 2 molecules, by r²SCAN+rVV10 and a lone molecule's thermal terms. So it would fill only with more of the inhibitor, or less of that gas."]}, "run_times": ["search for a layer's packing with the learned potential PET-MAD and D3(BJ), 6 runs (124 to 189 atoms): 478 to 572 s each on 32 vCPUs (Intel Xeon).", "r²SCAN+rVV10 relaxation in our DFT code, with the learned potential PET-MAD choosing the steps, 3 runs (111 to 144 atoms): 14 to 192 s each on 16 vCPUs (AMD EPYC, Intel Xeon).", "r²SCAN+rVV10 single point in our DFT code, with a search for lower electronic states, 8 runs (111 to 166 atoms): 51 to 207 s each on 16 vCPUs (AMD EPYC, Intel Xeon).", "anneals by molecular dynamics, and relaxations with a learned potential, and not DFT, 5 runs (122 to 166 atoms): 142 to 188 s each on one shared H100.", "r²SCAN+rVV10 start of a relaxation in our DFT code, with the learned potential PET-MAD choosing the steps, 25 runs (122 to 166 atoms): 39 to 212 s each on 16 vCPUs (AMD EPYC, Intel Xeon).", "r²SCAN+rVV10 relaxation of a molecule in our DFT code, with the learned potential PET-MAD choosing the steps, 2 runs (3 to 14 atoms): 15 to 92 s each on 8 vCPUs (AMD EPYC, Intel Xeon).", "r²SCAN+rVV10 single point of a molecule in our DFT code, with a search for lower electronic states, 2 runs (3 to 14 atoms): 40 to 164 s each on 8 vCPUs (Intel Xeon).", "search for a layer's weakest molecule with the learned potential PET-MAD and D3(BJ) (163 atoms): 230 s on 16 vCPUs (AMD EPYC).", "rev-vdW-DF2 single point in our DFT code, with a search for lower electronic states, 7 runs (111 to 166 atoms): 40 to 170 s each on 16 vCPUs (AMD EPYC, Intel Xeon).", "optB88-vdW single point in our DFT code, with a search for lower electronic states, 7 runs (111 to 166 atoms): 42 to 108 s each on 16 vCPUs (AMD EPYC, Intel Xeon).", "HSE06-D3(BJ) single point in our DFT code, with a search for lower electronic states, 7 runs (111 to 166 atoms): 196 to 531 s each on 16 vCPUs (AMD EPYC, Intel Xeon).", "ωB97M-V single point in our DFT code, with a search for lower electronic states, 7 runs (111 to 166 atoms): 549 to 858 s each on 16 vCPUs (AMD EPYC, Intel Xeon).", "rev-vdW-DF2 single point of a molecule in our DFT code, with a search for lower electronic states, 2 runs (3 to 14 atoms): 30 to 87 s each on 8 vCPUs (Intel Xeon).", "optB88-vdW single point of a molecule in our DFT code, with a search for lower electronic states, 2 runs (3 to 14 atoms): 30 to 72 s each on 8 vCPUs (Intel Xeon).", "HSE06-D3(BJ) single point of a molecule in our DFT code, with a search for lower electronic states, 2 runs (3 to 14 atoms): 34 to 113 s each on 8 vCPUs (Intel Xeon).", "ωB97M-V single point of a molecule in our DFT code, with a search for lower electronic states, 2 runs (3 to 14 atoms): 90 to 200 s each on 8 vCPUs (Intel Xeon)."]}